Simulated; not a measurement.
{"formula": "Pb5O4(SO4)", "space_group": "P2_1/c", "property": "point defect", "of": {"defect": "F on O's site", "site": ["O", "4e", 0.1422, 0.668, 0.2107]}, "method": {"name": "r²SCAN supercell at one k-point, searched from several starting structures in PBEsol, corrected for its size, and set against HSE06's band edges", "program": "VASP 6.6.1, with our DFT code for the band edges and the permittivity, and pydefect 0.10.1 for the correction"}, "notes": ["The remaining notes are on the crystal's structure and ground state.", "The gap in r²SCAN is typically 20 to 30% too narrow, by our tests.", "With spin–orbit coupling a gap in r²SCAN is usually too narrow, so it needn't be nearer the real one than the gap without."], "caution": "Some of these results are doubtful; see the notes after them.", "values": {"host_band_gap_eV": 3.45, "stable_charges": null, "transition_levels": [{"charges": "+1/0", "above_valence_band_eV": null, "below_conduction_band_eV": null}, {"charges": "0/-1", "above_valence_band_eV": null, "below_conduction_band_eV": null}], "formation_energy_with_fermi_level_at_valence_band_top_eV": {"+1": -1.88, "0": null, "-1": 4.24}, "formation_energy_with_fermi_level_in_mid_gap_eV": -0.16, "growth_for_these_energies": {"favours_the_defect": "most", "chemical_potentials_from_elements_at_0_K_eV": {"F": -3.63, "O": -2.09}, "in_equilibrium_with": ["solid Pb₂O(SO₄) from the Materials Project", "solid PbS from the Materials Project", "solid Pb₂OF₂ from the Materials Project"]}, "unpaired_electrons": {"+1": 0, "0": 1, "-1": 0}}, "structure": {"cell": {"a": 7.324, "b": 11.988, "c": 11.62, "beta": 91.23}, "sites": [["Pb", "4e", 0.1039, 0.2382, 0.3824], ["Pb", "4e", 0.1226, 0.5901, 0.8925], ["Pb", "4e", 0.1363, 0.5856, 0.3804], ["Pb", "4e", 0.3764, 0.7484, 0.6184], ["Pb", "4e", 0.3772, 0.0618, 0.6156], ["S", "4e", 0.3579, 0.0988, 0.1527], ["O", "4e", 0.1331, 0.7325, 0.4929], ["O", "4e", 0.1319, 0.0841, 0.4902], ["O", "4e", 0.1422, 0.668, 0.2107], ["O", "4e", 0.2025, 0.1757, 0.1259], ["O", "4e", 0.3244, -0.0104, 0.0993], ["O", "4e", 0.3741, 0.0863, 0.2808], ["O", "4e", 0.3904, 0.5946, 0.005], ["O", "4e", 0.4709, 0.6514, 0.3887]], "relaxed_in": "r²SCAN", "starting_structure": "a measured one from the Crystallography Open Database"}, "ground_state": {"method": "r²SCAN", "program": "our DFT code", "energy_above_hull_meV_per_atom": 0, "magnetic_order": "none"}, "notes_on_the_results": {"notes": ["Charges from +1 to −1 were calculated, in a supercell of 112 atoms whose images lie 13.6 Å apart. There, at one mean-value k-point, away from Γ, VASP relaxed 14 defect structures with PBEsol, and then, with r²SCAN, the best at each charge that the defect held. A relaxation stops, often at its first step in the second functional, once it is predicted to gain under 4 meV more in the first or 8 meV in the second, and that gain is counted. One that runs out of steps may have up to 50 meV left. The size correction (after Kumagai and Oba) uses a static permittivity of 14 to 22 by axis. Of three sites it is on the one that is lowest at a charge of +1, by 1.56 and 1.68 eV in PBEsol. Its other charges were started only there, and on another site its levels may differ. Of the eight sites that O has, only three were calculated.", "Aligned by the mean electrostatic potential, HSE06's valence-band top lies 0.39 eV below r²SCAN's, and its conduction-band bottom 0.16 eV above r²SCAN's, whose gap is 2.89 eV with the supercell's settings. These values leave out spin–orbit coupling, which narrows the ground state's gap by 0.13 eV. Unless it is said below, a deep level stays put while those edges move, so its depth changes by that edge's shift.", "At a charge of +1, it has 3 Pb at 2.40 to 2.52 Å and 1 O at 2.79 Å, where O had 3 Pb at 2.21 to 2.28 Å and 1 O at 2.80 Å. At a charge of −1, it has 3 Pb at 2.35 to 2.51 Å, where O had 3 Pb at 2.21 to 2.28 Å (of which 2 Pb are now 4.00 to 4.04 Å away), and lies 2.7 Å off the site. At a charge of 0 the defect has the localised electron. 47% of its orbital is on one Pb, with 6% on another Pb nearby. The first Pb's 2 bonds to O, of 2.19 to 2.27 Å, lengthen by between 0.07 and 0.10 Å, and its bond to F, of 2.45 Å, lengthens by 0.57 Å. The Pb moves 0.38 Å relative to those neighbours.", "The following capture's numbers are only for information, and aren't settled, since the energy of one of its two charges isn't. At a charge of 0 the defect can capture a hole from the valence-band top, which frees 3.03 eV. The atoms then move, by 7.8 amu^½ Å in mass-weighted distance, and give 0.98 eV to phonons, so the emission peaks at 2.04 eV. Of that relaxation, 0.23 eV is the correction for the cell's size, mostly for the ions' polarisation beyond it. The motion and its forces are only those within the cell. By the forces that set off that motion, the phonons' mean energy is 33 meV, and so the Huang–Rhys factor is 30. That makes the band 0.43 eV wide at half its height in the cold, and 0.57 eV at 300 K. The two states' parabolas cross 1.1 eV up, which is the classical barrier to capture without light. Any error in HSE06's gap passes into these energies.", "At a charge of 0 the electron is loosely trapped. In our tests such ones came out up to 1.1 eV deeper than in HSE06, so that charge's energy and levels aren't settled.", "These numbers aren't settled, and are only for information. The charges that came out stable are +1, 0 and −1. With the Fermi level at the valence-band top, the formation energy came out at 1.15 eV at a charge of 0. A localised carrier's energy is from an orbital of the distorted cell without it, and moves with its band edge from r²SCAN to HSE06. Counted from the valence-band top, the runs put the level (+1/0) at 3.03 eV and the level (0/−1) at 3.10 eV.", "F₂ and O₂ are taken as no richer than at 1000 K and 1 bar, and all else is at 0 K. With the Fermi level less than 1.88 eV above the valence-band top its energy is below zero, so it would form until it had pushed the Fermi level back.", "At a charge of −1 it has moved so far that it is really an interstitial beside a vacancy. Only the nearest neighbours are listed, so longer bonds may be left out. In such a compound of Pb, HSE06's gap may be too wide as well as too narrow, and the levels' depths err with it. The edges' error also passes into the formation energies of charged states, and of those with a shallow or localised carrier.", "The remaining notes are on the crystal's structure and ground state.", "The ground state's band edges weren't searched for again with spin–orbit coupling, so its gap with that may be too wide."], "on_the_method": {"known_error": "Twenty donors' levels were 0.15 eV from measured ones on average, but the seven deeper than 0.1 eV were 0.4 off and the worst 1.4; formation energies were 0.5 eV off for Schottky and Frenkel pairs, nearly all in halides, and a like calculation of neutral oxygen vacancies was 0.8 eV off."}}, "run_times": {"this_property": ["Our DFT code, r²SCAN single point, 2 runs (56 atoms): 18 s (8 k-points) and 55 s (40 k-points) on 16 vCPUs (Intel Xeon).", "Our DFT code, HSE06 single point with band energies (56 atoms, 6 k-points, bands at 1 k-point): 5.1 min on 32 vCPUs (Intel Xeon).", "Our DFT code, r²SCAN single point with band energies (56 atoms, 24 k-points, bands at 4 k-points): 36 s on 16 vCPUs (Intel Xeon).", "Our DFT code, r²SCAN DFPT Γ-point phonons, permittivity and Born charges with their ground state (56 atoms, 16 k-points, further k-points of its own for the field's response): 11 min on 16 vCPUs (Intel Xeon).", "pydefect, finite-size charge corrections, 17 runs: 2 to 5 s each on 4 vCPUs, summing to 45 s.", "Its runs, timed or not, include those on the perfect crystal, and any on an element, but not those behind its hull of competing phases."]}}